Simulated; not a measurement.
{"formula": "C24H22Na2O12P4", "space_group": "P-1", "property": "surface energy and band edges", "of": {"face": "(0 0 1)", "termination": "Na, with O at 0.98 Å beneath it as cut"}, "method": {"name": "r²SCAN+rVV10 on a slab, with HSE06 for the band edges that are marked so", "program": "dft", "known_error": "In our tests on ten faces, ionisation energies were on average 0.4 eV off in HSE06 and 0.8 in r²SCAN, and up to 1.1 and 1.7 too low (MgO), and seven faces' affinities 0.3 and 0.4 eV off on average, and up to 0.9 and 1.2; the surface energy is untested."}, "notes": ["The cut breaks 13.7 Na–O (2.25 to 2.44 Å) bonds per nm², for the two new faces together.", "The slab is bare and stoichiometric. A learned potential (PET-OMat) chose its cut and starting positions, from which r²SCAN+rVV10 relaxed it, with its middle held. A reconstruction may have been missed.", "The remaining notes are on the crystal's structure and ground state.", "The gap in r²SCAN+rVV10 is typically 20 to 30% too narrow, by our tests."], "caution": "Some of these results are doubtful; see the notes after them.", "values": {"surface_energy_J_per_m2": 0.46, "ionisation_energy_eV": 5.73, "electron_affinity_eV": 2.61, "ionisation_energy_hse06_eV": 6.11, "electron_affinity_hse06_eV": 2.33, "gap_at_face_eV": 3.12, "tensile_surface_stress_averaged_over_directions_N_per_m": -0.2, "outer_atoms_move_out_from_slab_middle_A": {"Na": -0.4}}, "structure": {"cell": {"a": 5.654, "b": 7.814, "c": 14.174, "alpha": 89.19, "beta": 84.76, "gamma": 82.56}, "sites": [["Na", "2i", 0.1978, 0.3144, 0.008], ["H", "2i", 0.005, 0.0391, 0.7223], ["H", "2i", 0.0845, 0.0117, 0.1155], ["H", "2i", 0.1321, 0.5058, 0.7733], ["H", "2i", 0.1003, 0.0989, 0.5566], ["H", "2i", 0.1819, 0.1555, 0.4254], ["H", "2i", 0.2512, 0.5833, 0.6105], ["H", "2i", 0.2792, 0.2132, 0.2588], ["H", "2i", 0.3443, 0.6438, 0.4814], ["H", "2i", 0.4608, 0.718, 0.3184], ["H", "2i", 0.4462, 0.5404, 0.889], ["H", "2i", 0.5043, 0.095, 0.8974], ["C", "2i", 0.0276, 0.4745, 0.7171], ["C", "2i", 0.0357, 0.5232, 0.4504], ["C", "2i", 0.0946, 0.5172, 0.624], ["C", "2i", 0.1729, 0.6101, 0.2605], ["C", "2i", 0.1842, -0.0033, 0.6904], ["C", "2i", 0.237, 0.6091, 0.4269], ["C", "2i", 0.2397, 0.0301, 0.5952], ["C", "2i", 0.3041, 0.6519, 0.3339], ["C", "2i", 0.357, 0.911, 0.7448], ["C", "2i", 0.361, 0.1107, 0.3945], ["C", "2i", 0.4154, 0.1443, 0.2993], ["C", "2i", 0.4695, 0.9797, 0.5505], ["P", "2i", 0.2581, 0.6625, 0.1393], ["P", "2i", 0.2977, 0.8868, 0.8703], ["O", "2i", 0.0248, 0.8736, 0.8926], ["O", "2i", 0.1057, 0.5816, 0.0772], ["O", "2i", 0.2604, 0.8582, 0.1316], ["O", "2i", 0.3339, 0.0611, 0.916], ["O", "2i", 0.4547, 0.736, 0.9058], ["O", "2i", 0.4666, 0.4114, 0.88]], "relaxed_in": "r²SCAN+rVV10", "starting_structure": "a measured one from the Crystallography Open Database", "slab": {"atoms": 128, "thickness_A": 28.2, "surface_cell": {"a": 5.65, "b": 7.81, "gamma": 82.6}}}, "ground_state": {"method": "r²SCAN+rVV10", "program": "dft", "energy_above_hull_meV_per_atom": 111, "magnetic_order": "none"}, "notes_on_the_results": {"notes": ["Relaxing forms new H–O bonds of 1.04 Å.", "The surface stress isn't converged with thickness: a thinner slab gives 0.0 N/m.", "Another cut of this face gives 0.51 J/m²."]}, "run_times": {"this_property": ["The learned potential PET-OMat, first guess at the structure, which DFT may not use (64 atoms): 49 s on 4 vCPUs (AMD EPYC).", "The learned potential PET-OMat, screening and relaxations of candidate slabs, 4 runs: from 8.7 min (at most 128 atoms, 1 face) to 28 min (at most 200 atoms, 7 faces) on 16 vCPUs, summing to 59 min.", "r²SCAN+rVV10 relaxation in a fixed cell, 8 runs (cell with vacuum): from 48 s (128 atoms, 9 k-points, 7 steps) to 6.1 min (192 atoms, 6 k-points, 24 steps) on 16 vCPUs (Intel Xeon), summing to 24 min.", "r²SCAN+rVV10 single point, 16 runs: from 11 s (64 atoms, 24 k-points) to 4.1 min (320 atoms, 6 k-points, cell with vacuum) on 16 vCPUs, summing to 14 min.", "r²SCAN+rVV10 single point with band energies, 6 runs: from 10 s (64 atoms, 12 k-points, bands at 1 k-point) to 6.9 min (320 atoms, 6 k-points, bands at 14 k-points, cell with vacuum) on 16 vCPUs (Intel Xeon), summing to 13 min.", "HSE06 single point with band energies (64 atoms, 12 k-points, bands at 2 k-points): 30 s on 32 vCPUs (Intel Xeon).", "HSE06 single point, 4 runs (cell with vacuum): from 85 s (64 atoms, 6 k-points) to 3.6 min (192 atoms, 2 k-points) on 16 vCPUs (Intel Xeon), summing to 9.4 min.", "Together these used 32 vCPU-hours.", "These runs were for 4 cuts of its faces together."]}}